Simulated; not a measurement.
{"formula": "SmRh3B", "space_group": "Pm-3m", "property": "surface energy and work function", "of": {"face": "(1 0 0)", "terminations": ["SmRh, with Rh2B at 2.10 Å beneath it as cut", "Rh2B, with SmRh at 2.10 Å beneath it as cut"]}, "method": {"name": "r²SCAN on a slab", "program": "our DFT code", "known_error": "In our r²SCAN tests on four faces of Fe and Ni, work functions were 0.25 to 1.0 eV too low, and Fe's mean surface energy matched measurement; other magnets' are untested."}, "notes": ["The slab was started in the crystal's magnetic order, and no other was tried at the face.", "The surface stress is rough: in our test on one face of a metal, it went from 0.8 to 1.9 N/m with the mesh and the thickness.", "The cut breaks 22.6 Rh–Rh (2.97 Å), 22.6 Sm–Rh (2.97 Å) and 5.7 Rh–B (2.10 Å) bonds per nm², for the two new faces together.", "The slab's two sides differ, so its energy and stress are their means, and any pair of numbers is in the order of the terminations.", "The slab is bare and stoichiometric. A learned potential (PET-OMat) chose its cut and starting positions, from which r²SCAN relaxed it, with its middle held. A reconstruction may have been missed, and no other thickness was tried.", "The remaining notes are on the crystal's structure and ground state.", "Sm is calculated as trivalent, with its 4f electrons held in the core, so their moment and levels are left out. Its PAW file is pslibrary's, regenerated with an added f projector that was set by agreement with VASP."], "caution": "The crystal's structure or ground state is in some doubt; see the notes after the results.", "values": {"mean_surface_energy_J_per_m2": 2.13, "work_function_eV": [3.59, 5.26], "mean_tensile_surface_stress_averaged_over_directions_N_per_m": 1.8, "outer_atoms_move_out_from_slab_middle_A": [{"Sm": -0.04, "Rh": -0.1}, {"Rh": -0.1, "B": 0.04}]}, "structure": {"cell": {"a": 4.204}, "sites": [["Sm", "1a", 0, 0, 0], ["Rh", "3c", 0, 0.5, 0.5], ["B", "1b", 0.5, 0.5, 0.5]], "relaxed_in": "r²SCAN", "starting_structure": "a measured one from the Crystallography Open Database", "slab": {"atoms": 15, "thickness_A": 12.6, "surface_cell": {"a": 4.2, "b": 4.2, "gamma": 90.0}}}, "ground_state": {"method": "r²SCAN", "program": "our DFT code", "energy_above_hull_meV_per_atom": 0, "magnetic_order_without_4f_moments": "ferromagnetic", "kind_of_order_is_decided_in_this_method": false}, "notes_on_the_results": {"notes": ["The remaining notes are on the crystal's structure and ground state.", "The magnetic order is undecided, since the lowest states are too close to rank with confidence. DFT often gives a metal weak moments, outside its 4f shells, that the real one lacks, so this one's may not be real. In the real crystal, ordered 4f spins can induce such weak moments, and set their order."]}, "run_times": {"this_property": ["The learned potential PET-OMat, first guess at the structure, which DFT may not use (5 atoms): 7 s on 4 vCPUs (Intel Xeon).", "The learned potential PET-OMat, screening and relaxations of candidate slabs, 3 runs (at most 96 atoms): from 35 s (1 face) to 2.0 min (7 faces) on 16 vCPUs (AMD EPYC), summing to 3.2 min.", "Our DFT code, r²SCAN relaxation in a fixed cell, 6 runs (spin-polarised, cell with vacuum): from 26 s (15 atoms, 81 k-points, 5 steps) to 2.4 min (50 atoms, 28 k-points, 5 steps) on 16 vCPUs (AMD EPYC), summing to 9.1 min.", "Our DFT code, r²SCAN single point, 8 runs: from 20 s (10 atoms, 1,540 k-points) to 3.6 min (50 atoms, 60 k-points, spin-polarised, cell with vacuum) on 16 vCPUs (AMD EPYC), summing to 9.8 min.", "Our DFT code, r²SCAN single point, 3 runs (5 atoms, spin-polarised): from 32 s (2,704 k-points) to 90 s (2,860 k-points) on 4 vCPUs (AMD EPYC), summing to 3.4 min.", "Together these used 6.1 vCPU-hours.", "These runs were for 5 cuts of its faces together."]}}